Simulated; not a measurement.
{"formula": "LiGa4VO8", "space_group": "C2/m", "property": "band gap", "method": {"name": "HSE06, without phonons or spin–orbit coupling", "program": "dft", "known_error": "In our tests on seven magnetic oxides of Ti or V, HSE06's gap was 0.9 to 2.2 eV wider than the measured one."}, "notes": ["Whether the gap is direct is judged in the zone of the magnetic cell, which is twice as large as the crystal's primitive cell and folds its bands.", "Excitations within a partly filled d shell can absorb light far below this gap.", "The remaining notes are on the crystal's structure and ground state.", "r²SCAN+U can choose the wrong magnetic order, or give one to a crystal that really has none."], "values": {"band_gap_eV": 2.86, "gap_type": "indirect, but nearly direct", "least_direct_gap_eV": 2.87, "sizes_of_the_largest_moments_within_atomic_spheres_μB": {"V": 1.54}}, "structure": {"cell": {"a": 9.982, "b": 5.86, "c": 5.745, "beta": 123.98}, "sites": [["Li", "2a", 0, 0, 0], ["Ga", "4e", 0.25, 0.25, 0], ["Ga", "4i", 0.3824, 0, 0.6212], ["V", "2c", 0, 0, 0.5], ["O", "4i", 0.2489, 0, 0.2297], ["O", "4i", 0.2496, 0, 0.7599], ["O", "8j", 0.0118, 0.2404, 0.7537]], "relaxed_in": "r²SCAN+U (U = 1 eV on V)", "starting_structure": "a calculated one, made by putting other elements into a structure from the Materials Project or the Crystallography Open Database and relaxing it with the learned potential PET-OMat"}, "ground_state": {"method": "r²SCAN+U", "program": "dft", "energy_above_hull_meV_per_atom": 16, "band_gap_eV": 1.62, "magnetic_order": "antiferromagnetic"}, "run_times": {"this_property": ["HSE06 single point with band energies (28 atoms, 30 k-points, bands at 6 k-points, spin-polarised): 2.2 min on 16 vCPUs (Intel Xeon)."]}}